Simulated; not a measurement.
{"formula": "Ca5Te4Se", "space_group": "Immm", "property": "Bader charges", "method": {"name": "r²SCAN+rVV10, with Bader's analysis of the density", "program": "our DFT code", "known_error": "In our tests on over 100 crystals, our DFT code's and VASP's mean charges of an element differed by 0.01 e in the median, and by about 0.3 e at most, in perchlorates, where our DFT code's match a calculation with all the electrons."}, "notes": ["A Bader charge is not an oxidation state: in a salt it's usually smaller, and in an alloy it also counts how the atoms share the space.", "Our own script averages the atoms' charges, and gives any maximum of the density on a bond between two like atoms of a non-metal or metalloid to those atoms.", "The values leave out spin–orbit coupling.", "The remaining notes are on the crystal's structure and ground state.", "The gap in r²SCAN+rVV10 is typically 20 to 30% too narrow, by our tests.", "With spin–orbit coupling a gap in r²SCAN+rVV10 is usually too narrow, so it needn't be nearer the real one than the gap without."], "values": {"mean_charges_e": {"Ca": 1.48, "Te": -1.47, "Se": -1.53}, "mean_basin_volumes_Å3": {"Ca": 14.6, "Te": 48.2, "Se": 41.5}}, "structure": {"cell": {"a": 4.417, "b": 6.276, "c": 22.169}, "sites": [["Ca", "2a", 0, 0, 0], ["Ca", "4i", 0, 0, 0.2018], ["Ca", "4i", 0, 0, 0.4077], ["Te", "4j", 0.5, 0, 0.0995], ["Te", "4j", 0.5, 0, 0.3034], ["Se", "2d", 0.5, 0, 0.5]], "relaxed_in": "r²SCAN+rVV10", "starting_structure": "a calculated one from the Alexandria database"}, "ground_state": {"method": "r²SCAN+rVV10", "program": "our DFT code", "energy_above_hull_meV_per_atom": 17, "magnetic_order": "none"}, "run_times": {"this_property": ["Our DFT code, r²SCAN+rVV10 single point with Bader charges (10 atoms, 120 k-points): 29 s on 4 vCPUs (AMD EPYC)."]}}